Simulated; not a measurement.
{"film": "fluorosilicate glass (SiOF) with 7% F", "guest": "Ti", "charge": "0", "method": "Plane-wave PAW DFT in our DFT code, at Γ, in fixed periodic cells with one added atom of the guest. Many starts were proposed by a learned potential, and r²SCAN found every structure here, with a cutoff of 330 eV, coarse grids and a held total spin. Energies are single points at those structures, with a free spin and the program's search for lower electronic states, in r²SCAN, r²SCAN+rVV10 and PBEsol at 570 eV, and in HSE06 and DD-PBE0 at 510 eV. (The cutoffs are smooth, and the program's warnings quote their upper ends, 10% higher.) Another method may prefer another site, spin or path than r²SCAN's. DD-PBE0 is PBE0 with 1/ε∞ of exact exchange, here 0.48. A full shell with a wide gap was tested for a magnetic state only in r²SCAN. There is no spin–orbit coupling, and no thermal or zero-point term. A cell's highest filled and lowest empty Kohn–Sham levels are given where they lie at the guest, shifted for its images, which can put them outside the gap.", "cells": "The film is modelled by 5 periodic cells, with no surface, which were chosen from 12 for a low energy and a wide gap. Each was built from chosen groups, with no dangling bond, by Wooten, Winer and Weaire's bond switching on our own rough springs, at a chosen 2.1 g/cm³, so its chemistry is assumed, and a deposited film has more defects. The learned potential PET-MAD-S 1.6 then relaxed each, with or without a brief anneal, and kept whichever of 50 or more local disturbances lowered it, and r²SCAN+rVV10 relaxed it to zero stress. This record uses 3 of them.", "check_against_measurements": "This film and charge haven't been checked. In the method's main check, which it missed, singly charged ions' barriers in SiO₂ and As₂Se₃ were about a quarter too low. Six looser comparisons were from 56% too low to 31% too high, and four disputed or doubtful measurements were missed by factors of 2 to 9.", "known_errors": "Cells' barriers scatter by a median 21% of their mean. A missed chain leaves a barrier too high, and a missed site too low. Searched twice as hard from another seed, 11 barriers under 2.8 eV moved by a mean of 7% (37% at worst). Higher ones are usually too high: 11 moved by a mean of 12% (39% at worst), mostly downwards. The RPA, at r²SCAN's structures, differed from 113 full shells' barriers by a mean of 4%, and VASP's r²SCAN from 14 barriers by 1%. In cells four times as large, 9 barriers at charge +1 moved by a mean of 1.4%, and 3 other saddles weren't found again. Real films have rarer and deeper traps, and other defects, than a few small cells do.", "film_alone": {"atoms_in_a_cell": {"Si": 36, "F": 8, "O": 68}, "density_g_per_cm3": 2.2, "r²SCAN_permittivity_at_Γ_as_a_median_of_three_cells": {"static": 3.58, "optical": 2.07}, "gap_at_Γ_eV": {"r²SCAN": 6.57, "r²SCAN+rVV10": 6.45, "PBEsol": 5.86, "HSE06": 7.68, "DD-PBE0": 10.86}}, "definitions": "A cell's barrier is the highest top on the lowest chain of hops found that takes the guest from its lowest site to a site at least 10 Å away, and counts from the lowest site. The search, in r²SCAN, pulled the guest from the low sites in many directions, ran elastic bands between some of them, converged the saddles that mattered, and relaxed to both sides of each. The other methods were run only at the first site and r²SCAN's one or two highest tops, so they can miss their own highest. It's that atom's own barrier, with no field and no other defect. The charge is the whole cell's, and the barrier has no correction for its images. The film's strain energy is that of its atoms as they stand, with the guest taken away, over the untouched film. Its lasting change compares the last site with the first, each emptied and relaxed. Two of the film's atoms count as bonded up to 0.33 Å over their covalent radii's sum, unless both are Si, Ge, B or P and they share two or more N, O or C neighbours. A bond is listed as broken or made only if their distance also changes by over 0.5 Å, and a metal's contacts with metals, Si or Ge aren't listed.", "this_charge's_mean_energy_over_the_stablest_at_mid-gap_eV": {"r²SCAN": 0.99, "HSE06": 1.42}, "mean_barrier_eV": {"r²SCAN": 2.23, "r²SCAN+rVV10": 2.21, "PBEsol": 2.18, "HSE06": 2.2, "DD-PBE0": 2.31}, "methods_spread_percent_of_r²SCAN's": 6, "methods_agree_on_the_cells'_order": true, "rates": {"about": "log₁₀ of the rate a second of such a move, from each method's mean barrier, with an assumed prefactor of 10¹³ a second, no field, and the film and the charge unchanged. An error of 0.2 eV is 1.5 powers of ten at 400 °C.", "100 °C": {"r²SCAN": -17.1, "r²SCAN+rVV10": -16.8, "PBEsol": -16.4, "HSE06": -16.7, "DD-PBE0": -18.2, "r²SCAN's_slowest_and_fastest_cells": [-20.9, -14.0]}, "400 °C": {"r²SCAN": -3.7, "r²SCAN+rVV10": -3.5, "PBEsol": -3.3, "HSE06": -3.5, "DD-PBE0": -4.3, "r²SCAN's_slowest_and_fastest_cells": [-5.8, -2.0]}}, "by_cell": {"cell 1": {"search": "9 paths that a learned potential proposed, 206 pulls (18 of them drawing together atoms of the film that had lost a bond) and 5 bands met 193 sites and 41 converged saddles, in 10,468 force calls, of which the last 3,809 gained little or nothing.", "barrier_eV": {"r²SCAN": 2.0, "r²SCAN+rVV10": 1.96, "PBEsol": 2.04, "HSE06": 2.02, "DD-PBE0": 2.13}, "r²SCAN": {"lowest_site": {"film's_bonds_changed": {"broken": {"Si–F": 1}}, "neighbours_Å": "F 1.85, O 2.36, O 2.36, O 2.48, Si 2.59, O 2.77", "guest's_Bader_charge_e": 1.44, "cell's_moment_μB": 2.0, "guest's_Hirshfeld_moment_μB": 1.71, "highest_filled_level": {"over_the_film's_valence_edge_eV": 4.89, "share_on_the_guest": 0.8}, "lowest_empty_level": {"over_the_film's_valence_edge_eV": 6.21, "share_on_the_guest": 0.59}, "film's_strain_energy_eV": 7.36, "atoms_within_3.6_Å_of_the_guest_xyz": "F -1.71 0.57 0.42; O 1.81 -0.87 1.24; O -0.71 -2.14 -0.69; O -1.19 -0.20 -2.17; Si 1.72 1.92 -0.20; O -0.34 -2.01 1.88; Si -1.39 -1.82 -2.15; Si -1.14 -2.84 0.74; Si 1.19 -1.88 2.38; O 3.15 1.24 0.44; Si 3.33 -0.28 0.89"}, "highest_top": {"distance_from_the_lowest_site_Å": 4.2, "film's_bonds_changed_since_then": "none", "neighbours_Å": "F 1.84, O 2.27, O 2.44, O 2.54, O 2.75", "guest's_Bader_charge_e": 1.58, "cell's_moment_μB": 2.0, "guest's_Hirshfeld_moment_μB": 1.8, "lowest_empty_level": {"over_the_film's_valence_edge_eV": 5.39, "share_on_the_guest": 0.85}, "film's_strain_energy_eV": 8.85, "atoms_within_3.6_Å_of_the_guest_xyz": "F 1.26 -1.09 -0.78; O -1.67 -0.36 -1.49; O 1.46 0.82 1.78; O -0.07 1.42 -2.10; O -0.75 -2.38 1.16; Si -1.68 1.15 -2.12; O 0.76 2.97 0.56; O 1.57 -1.81 2.14; F -2.27 2.14 -1.06; O -2.88 -0.98 1.38; Si 1.80 -0.40 2.87; Si 0.72 -3.04 1.52; Si 1.78 2.46 1.73; Si -2.34 -1.84 -1.89"}, "hops": [{"top_eV": 0.62, "top_is": "a site with next to no barrier beside it", "neighbours_at_the_top_Å": "F 1.83, O 2.40, Si 2.62, O 2.82", "next_site_eV": 0.27, "neighbours_there_Å": "F 1.82, O 2.29, O 2.31, Si 2.67", "guest_moves_Å": 1.9, "film's_largest_move_Å": 0.5, "lesser_sites_passed": 1}, {"top_eV": 2.0, "neighbours_at_the_top_Å": "F 1.84, O 2.27, O 2.44, O 2.54, O 2.75", "next_site_eV": 0.29, "neighbours_there_Å": "F 1.83, O 2.14, O 2.21, O 2.25", "guest_moves_Å": 7.5, "film's_largest_move_Å": 5.8, "lesser_sites_passed": 3}, {"top_eV": 1.09, "neighbours_at_the_top_Å": "F 1.98, O 2.13, O 2.14, O 2.14", "next_site_eV": 0.81, "neighbours_there_Å": "F 2.00, O 2.07, O 2.10, O 2.12", "guest_moves_Å": 0.3, "film's_largest_move_Å": 2.8, "lesser_sites_passed": 1}, {"top_eV": 1.66, "neighbours_at_the_top_Å": "F 1.93, O 2.17, O 2.38, O 2.45, O 2.60, O 2.78", "next_site_eV": 0.93, "neighbours_there_Å": "F 1.88, O 2.26, O 2.33, O 2.36, Si 2.52, O 2.73", "guest_moves_Å": 3.0, "film's_largest_move_Å": 1.5}], "film's_bonds_changed_at_the_end": "none", "lasting_change_in_the_film_eV": 0.0}}, "cell 2": {"search": "11 paths that a learned potential proposed, 283 pulls (50 of them drawing together atoms of the film that had lost a bond) and 13 bands met 223 sites and 38 converged saddles, in 14,437 force calls, of which the last 3,938 gained little or nothing.", "barrier_eV": {"r²SCAN": 2.51, "r²SCAN+rVV10": 2.5, "PBEsol": 2.46, "HSE06": 2.55, "DD-PBE0": 2.63}, "r²SCAN": {"lowest_site": {"film's_bonds_changed": {"broken": {"Si–O": 1, "Si–F": 1}, "made": {"Si–Si": 1}}, "neighbours_Å": "F 1.82, O 1.89, O 2.21", "cell's_moment_μB": 2.0, "guest's_Hirshfeld_moment_μB": 1.78, "highest_filled_level": {"over_the_film's_valence_edge_eV": 4.4, "share_on_the_guest": 0.84}, "lowest_empty_level": {"over_the_film's_valence_edge_eV": 6.35, "share_on_the_guest": 0.73}, "film's_strain_energy_eV": 10.1, "atoms_within_3.6_Å_of_the_guest_xyz": "F -0.39 -0.94 1.52; O 1.14 1.29 -0.77; O -1.45 -0.71 -1.51; O -1.98 1.90 -1.57; Si -2.32 0.50 -2.28; Si 2.63 1.58 -1.29; Si -1.69 -2.37 -1.67; O 2.50 1.25 2.10; O -1.81 -3.02 -0.22"}, "highest_top": {"distance_from_the_lowest_site_Å": 8.9, "film's_bonds_changed_since_then": "none", "neighbours_Å": "F 1.84, O 2.26, O 2.27, O 2.28, O 2.51", "guest's_Bader_charge_e": 1.59, "cell's_moment_μB": 2.0, "guest's_Hirshfeld_moment_μB": 1.73, "highest_filled_level": {"over_the_film's_valence_edge_eV": 4.25, "share_on_the_guest": 0.77}, "lowest_empty_level": {"over_the_film's_valence_edge_eV": 5.57, "share_on_the_guest": 0.81}, "film's_strain_energy_eV": 11.11, "atoms_within_3.6_Å_of_the_guest_xyz": "F -0.67 -0.08 1.72; O 2.17 0.63 0.07; O 0.52 1.64 -1.47; O -2.15 -0.05 -0.75; O -0.91 -2.28 -0.53; Si -1.96 -1.50 -1.49; Si 1.93 2.10 -0.69; O 2.72 -1.85 -0.57; F -1.27 -1.21 -2.88; Si 3.34 -0.55 0.15; Si -3.42 0.74 -0.03"}, "hops": [{"top_eV": 1.49, "top_is": "the highest point of a pull or a band, as no saddle converged", "neighbours_at_the_top_Å": "F 1.87, O 1.91, O 2.19, F 2.33", "next_site_eV": 0.77, "neighbours_there_Å": "F 1.85, O 1.95, F 2.11, O 2.15, O 2.85", "guest_moves_Å": 3.3, "film's_largest_move_Å": 5.8, "lesser_sites_passed": 3}, {"top_eV": 1.41, "top_is": "the highest point of a pull or a band, as no saddle converged", "neighbours_at_the_top_Å": "F 1.85, O 1.96, F 2.11, O 2.54, O 2.60", "next_site_eV": 1.01, "neighbours_there_Å": "F 1.85, O 1.96, F 2.08, O 2.16, O 2.66", "guest_moves_Å": 1.0, "film's_largest_move_Å": 0.8}, {"top_eV": 2.4, "neighbours_at_the_top_Å": "F 1.84, O 2.12, F 2.27, O 2.30", "next_site_eV": 2.16, "neighbours_there_Å": "F 1.83, O 2.08, O 2.26, O 2.29", "guest_moves_Å": 2.6, "film's_largest_move_Å": 1.3}, {"top_eV": 2.45, "neighbours_at_the_top_Å": "F 1.83, O 2.10, O 2.25, O 2.30", "next_site_eV": 1.96, "neighbours_there_Å": "F 1.82, O 2.11, O 2.30, O 2.35", "guest_moves_Å": 0.1, "film's_largest_move_Å": 1.1, "lesser_sites_passed": 1}, {"top_eV": 2.18, "neighbours_at_the_top_Å": "F 1.80, O 2.08, O 2.36, O 2.39", "next_site_eV": 1.0, "neighbours_there_Å": "F 1.82, O 1.89, O 2.33", "guest_moves_Å": 1.8, "film's_largest_move_Å": 3.1}, {"top_eV": 2.51, "neighbours_at_the_top_Å": "F 1.84, O 2.26, O 2.27, O 2.28, O 2.51", "next_site_eV": 0.61, "neighbours_there_Å": "F 1.83, O 1.89, O 2.24, O 2.67", "guest_moves_Å": 4.5, "film's_largest_move_Å": 2.0, "lesser_sites_passed": 4}], "film's_bonds_changed_at_the_end": "none", "lasting_change_in_the_film_eV": -0.03}}, "cell 3": {"search": "232 pulls and 11 bands met 170 sites and 20 converged saddles, in 9,728 force calls, of which the last 4,322 gained little or nothing.", "barrier_eV": {"r²SCAN": 2.17, "r²SCAN+rVV10": 2.18, "PBEsol": 2.03, "HSE06": 2.04, "DD-PBE0": 2.16}, "r²SCAN": {"lowest_site": {"film's_bonds_changed": {"broken": {"Si–F": 1}}, "neighbours_Å": "F 1.85, F 2.31, O 2.35, O 2.53, O 2.63, Si 2.65", "guest's_Bader_charge_e": 1.48, "cell's_moment_μB": 2.0, "guest's_Hirshfeld_moment_μB": 1.71, "highest_filled_level": {"over_the_film's_valence_edge_eV": 4.8, "share_on_the_guest": 0.79}, "lowest_empty_level": {"over_the_film's_valence_edge_eV": 6.22, "share_on_the_guest": 0.76}, "film's_strain_energy_eV": 7.63, "atoms_within_3.6_Å_of_the_guest_xyz": "F 1.53 -0.96 0.42; F -0.95 1.12 -1.79; O -1.27 -1.74 -0.95; O 1.74 1.82 0.21; O 0.88 -1.16 -2.19; Si -0.59 1.07 2.35; Si -0.34 -2.23 -2.23; O -3.21 -0.62 0.37; O 2.89 0.51 -1.72; Si 1.27 2.96 1.30; O 0.61 2.26 2.56; Si -2.83 -1.96 -0.45; Si 3.20 1.33 -0.37; Si 2.48 -0.90 -2.39"}, "highest_top": {"distance_from_the_lowest_site_Å": 6.7, "film's_bonds_changed_since_then": "none", "neighbours_Å": "F 1.81, O 2.19, O 2.34, O 2.41, O 2.64", "guest's_Bader_charge_e": 1.54, "cell's_moment_μB": 2.0, "guest's_Hirshfeld_moment_μB": 1.8, "lowest_empty_level": {"over_the_film's_valence_edge_eV": 5.55, "share_on_the_guest": 0.73}, "film's_strain_energy_eV": 8.99, "atoms_within_3.6_Å_of_the_guest_xyz": "F 1.77 -0.13 0.36; O -0.59 -2.07 -0.37; O -2.30 -0.23 -0.37; O -1.13 2.00 -0.75; O -1.74 1.20 1.58; Si -2.39 1.31 0.07; Si -2.22 -1.83 -0.76; Si -0.13 3.24 -0.31; O 0.10 3.01 1.28; Si 0.12 -3.42 0.27; O 1.19 3.03 -1.19; Si -0.89 2.34 2.39"}, "hops": [{"top_eV": 1.41, "top_is": "the highest point of a pull or a band, as no saddle converged", "neighbours_at_the_top_Å": "F 1.84, O 2.23, O 2.33, O 2.39, F 2.44", "next_site_eV": 1.24, "neighbours_there_Å": "F 1.84, O 2.19, O 2.27, F 2.32, O 2.56", "guest_moves_Å": 3.1, "film's_largest_move_Å": 0.6, "lesser_sites_passed": 2}, {"top_eV": 1.66, "top_is": "the highest point of a pull or a band, as no saddle converged", "neighbours_at_the_top_Å": "F 1.80, O 2.10, O 2.20, O 2.27", "next_site_eV": 1.16, "neighbours_there_Å": "F 1.84, O 2.19, O 2.25, O 2.26", "guest_moves_Å": 0.9, "film's_largest_move_Å": 3.2}, {"top_eV": 1.59, "neighbours_at_the_top_Å": "F 1.80, O 2.09, O 2.15", "next_site_eV": 1.09, "neighbours_there_Å": "F 1.82, O 2.19, O 2.34, O 2.38, O 2.50", "guest_moves_Å": 2.1, "film's_largest_move_Å": 2.9}, {"top_eV": 2.17, "neighbours_at_the_top_Å": "F 1.81, O 2.19, O 2.34, O 2.41, O 2.64", "next_site_eV": 1.55, "neighbours_there_Å": "F 1.85, O 2.21, O 2.25, O 2.36, O 2.51", "guest_moves_Å": 3.8, "film's_largest_move_Å": 3.5, "lesser_sites_passed": 1}, {"top_eV": 1.82, "top_is": "the highest point of a pull or a band, as no saddle converged", "neighbours_at_the_top_Å": "F 1.87, O 2.23, O 2.24, F 2.27, O 2.41", "next_site_eV": 1.54, "neighbours_there_Å": "F 1.85, O 2.18, O 2.22, O 2.38, O 2.40", "guest_moves_Å": 0.2, "film's_largest_move_Å": 1.2}, {"top_eV": 1.97, "neighbours_at_the_top_Å": "F 1.85, O 2.28, O 2.29, O 2.33, F 2.37, O 2.85", "next_site_eV": 1.16, "neighbours_there_Å": "F 1.85, O 2.26, O 2.27, O 2.36, F 2.56, Si 2.80", "guest_moves_Å": 3.6, "film's_largest_move_Å": 3.6, "lesser_sites_passed": 3}], "film's_bonds_changed_at_the_end": "none", "lasting_change_in_the_film_eV": 3.29}}}, "doubts": ["Some of these results are doubtful; see the notes after them."], "notes_on_the_results": {"doubts": ["At the highest top in cell 1, in r²SCAN, r²SCAN+rVV10, PBEsol, HSE06 and DD-PBE0, an electron lies in the film, away from the guest.", "In cell 2 the guest leaves the film damaged, so a lower way probably exists, which may be a collective one.", "At the highest top in cell 3, in r²SCAN, r²SCAN+rVV10, PBEsol and HSE06, an electron lies in the film, away from the guest.", "In cell 3 the guest leaves the film damaged, so a lower way probably exists, which may be a collective one."]}, "run_times": ["further relaxations at one charge, in r²SCAN at the searches' cutoff, in our DFT code, 3 runs (113 atoms): 178 to 230 s each on one H100.", "a stretch of the search for hops, in r²SCAN at the searches' cutoff, in our DFT code, 5 runs (113 atoms): 1,178 to 3,447 s each on one H100.", "searches for saddles and their ends with a learned potential, and not DFT, 4 runs (113 atoms): 324 to 449 s each on one shared H100.", "saddles from proposed paths, in r²SCAN at the searches' cutoff, in our DFT code, 2 runs (113 atoms): 634 to 797 s each on one H100.", "single points in r²SCAN, with the search for lower states, in our DFT code, 11 runs (112 to 113 atoms): 156 to 1,085 s each on 8 vCPUs (AMD EPYC 9755, Intel Xeon 6975P-C, Intel Xeon Platinum 8259CL).", "single points in r²SCAN, then r²SCAN+rVV10, then PBEsol, with the search for lower states, in our DFT code, 7 runs (113 atoms): 225 to 589 s each on 8 vCPUs (AMD EPYC 9755).", "single points in HSE06, then DD-PBE0, with the search for lower states, in our DFT code, 7 runs (113 atoms): 40 to 49 s each on one H100.", "relaxations of the film with the guest taken out, in r²SCAN at the searches' cutoff, in our DFT code, 3 runs (112 atoms): 432 to 570 s each on 4 vCPUs (AMD EPYC 9755).", "bands that could complete a lower chain, in r²SCAN at the searches' cutoff, in our DFT code (113 atoms): 126 s on one H100."]}